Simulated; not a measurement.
{"formula": "BaAs2Se4", "space_group": "Cc", "property": "spin–orbit splittings at the band edges", "method": {"name": "r²SCAN with spin–orbit coupling", "program": "dft", "known_error": "In our tests on 11 semiconductors with no atom heavier than tellurium, r²SCAN's split-off energies were typically 5% under the measured ones (in Carrier and Wei, arXiv:cond-mat/0403409), while its gaps are usually too narrow, and its spin splittings have had only one test against measurement (Sakano et al., arXiv:1205.3005)."}, "notes": ["The bands, and so the gap, were made self-consistent with spin–orbit coupling, with no atom moved.", "Coordinates of k are in the reciprocal axes of the conventional cell.", "The remaining notes are on the crystal's structure and ground state.", "The gap in r²SCAN+rVV10 is typically 20 to 30% too narrow, by our tests."], "caution": "The crystal's structure or ground state is in some doubt; see the notes after the results.", "structure": {"cell": {"a": 9.748, "b": 9.228, "c": 9.772, "beta": 114.35}, "sites": [["Ba", "4a", 0, 0.1922, 0], ["As", "4a", 0.065, 0.4762, 0.776], ["As", "4a", 0.3948, 0.2715, 0.9657], ["Se", "4a", 0.078, 0.1268, 0.6877], ["Se", "4a", 0.0745, 0.2751, 0.3534], ["Se", "4a", 0.258, 0.4645, 0.1979], ["Se", "4a", 0.3431, 0.0264, 0.035]], "relaxed_in": "r²SCAN+rVV10", "starting_structure": "a calculated one from the Alexandria database"}, "values": {"r²SCAN_gap_without_the_coupling_eV": 1.46, "r²SCAN_gap_with_the_coupling_eV": 1.44, "valence_top_at": "near k = (0, 0, 0.04)", "conduction_bottom_at": "near k = (0.89, 0, 0.06)", "valence_spin_splitting_meV": 6, "valence_spin_splitting_coefficient_α_eV_Å": 0.12, "conduction_spin_splitting_meV": 6, "conduction_spin_splitting_coefficient_α_eV_Å": 0.11}, "ground_state": {"method": "r²SCAN+rVV10", "program": "dft", "energy_above_hull_meV_per_atom": 76, "magnetic_order": "none"}, "notes_on_the_results": {"notes": ["Without the coupling, neither edge is a threefold level that lies clear of the other bands, so no split-off energy is given.", "Spins at the valence edge: the band's two branches lie 5.7 meV apart. The edge lies 0.029 Å⁻¹ from Γ, where time reversal makes them meet, and under 1 meV higher than the band there. Near Γ they part by 2αk, with a linear coefficient α of 0.12 eV Å roughly along [1 0 1], 0.08 along [0 1 0], and next to nothing at right angles to both. The spins mix Rashba's pattern with Dresselhaus's. Their component along any one axis makes up at most 69% of their squared length, with each direction of k weighted by its splitting squared. Rashba's pattern makes up 70% of the spins' squared length, with the same weights.", "Spins at the conduction edge: the band's two branches lie 6.0 meV apart. The edge lies 0.072 Å⁻¹ from the zone-boundary point k = (0, 1, 0), where time reversal makes them meet, and 2.6 meV lower than the band there. Near that point they part by 2αk, with a linear coefficient α of 0.11 eV Å roughly along [1 0 3], 0.05 along [0 1 0], and next to nothing at right angles to both. The edge was found in a direction in which α is under 0.05 eV Å. The spins mix Rashba's pattern with Dresselhaus's. Their component along any one axis makes up at most 78% of their squared length, with each direction of k weighted by its splitting squared. Rashba's pattern makes up 29% of the spins' squared length, with the same weights.", "The remaining notes are on the crystal's structure and ground state.", "The crystal's relaxation moved far from the starting structure."]}, "run_times": {"this_property": ["r²SCAN single point, 2 runs (14 atoms): 18 s (30 k-points) and 30 s (96 k-points) on 4 vCPUs.", "r²SCAN single point with band energies (14 atoms, 30 k-points, bands at 72 k-points): 22 s on 16 vCPUs (AMD EPYC).", "r²SCAN single point with band energies, 2 runs (14 atoms, 30 k-points): 30 s (bands at 20 k-points) and 30 s (bands at 15 k-points) on 4 vCPUs (AMD EPYC).", "r²SCAN+SOC single point with band energies (14 atoms, 30 k-points, with a search for the band edges over many further k-points): 99 s on 16 vCPUs (AMD EPYC).", "Together these used 39 vCPU-minutes."]}}